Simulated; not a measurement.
{"formula": "Ba3Ir", "space_group": "Cmmm", "property": "Bader charges", "method": {"name": "r²SCAN+rVV10, with Bader's analysis of the density", "program": "our DFT code", "known_error": "In our tests on over 100 crystals, our DFT code's and VASP's mean charges of an element differed by 0.01 e in the median, and by about 0.3 e at most, in perchlorates, where our DFT code's match a calculation with all the electrons."}, "notes": ["Sites are numbered by element in the order of the structure's list, and are given only where an element's atoms differ by 0.05 e or more.", "A Bader charge is not an oxidation state: in a salt it's usually smaller, and in an alloy it also counts how the atoms share the space.", "Our own script averages the atoms' charges, and gives any maximum of the density on a bond between two like atoms of a non-metal or metalloid to those atoms.", "Electrons between the atoms, as in an electride, count as an atom's unless the density has a maximum there.", "The values leave out spin–orbit coupling."], "values": {"mean_charges_e": {"Ba": 0.67, "Ir": -2.02}, "charges_of_unlike_sites_e": {"Ba1": 0.5, "Ba2": 0.76}, "mean_basin_volumes_Å3": {"Ba": 50.0, "Ir": 45.0}}, "structure": {"cell": {"a": 6.234, "b": 14.037, "c": 4.455}, "sites": [["Ba", "2a", 0, 0, 0], ["Ba", "4j", 0, 0.3562, 0.5], ["Ir", "2b", 0.5, 0, 0]], "relaxed_in": "r²SCAN+rVV10", "starting_structure": "a calculated one from the Alexandria database"}, "ground_state": {"method": "r²SCAN+rVV10", "program": "our DFT code", "energy_above_hull_meV_per_atom": 78, "magnetic_order": "none"}, "notes_on_the_results": {"notes": ["The remaining notes are on the crystal's structure and ground state.", "Another structure of this formula, one from Alexandria in space group P6_3/mcm, lies 30 meV per atom below the crystal."]}, "run_times": {"this_property": ["Our DFT code, r²SCAN+rVV10 single point with Bader charges (4 atoms, 1,152 k-points): 9 s on 16 vCPUs (Intel Xeon)."]}}